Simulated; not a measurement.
{"formula": "Eu2In", "space_group": "Pnma", "property": "optical response and colour of a metal", "method": {"name": "r²SCAN", "program": "dft", "known_error": "In our tests on 21 metals, its reflectance near 633 nm missed the measured one by 4 percentage points in the median, but by 19 to 28 in copper, TiN and AuAl₂, and in an earlier test by 38 in VN."}, "notes": ["The spectrum is that of independent particles, without local fields or spin–orbit coupling. The free electrons' damping isn't calculated, but taken as 0.1 eV. The transitions between bands are smeared by 0.1 eV, and their lifetimes, which would smooth peaks and dips, are left out.", "A reflectance is a flat surface's at normal incidence, and the colour is that of its mirror reflection in daylight. They and ε are means over polarisations. The film is free-standing and has that mean ε, and the sunlight is AM1.5G. The sphere is far smaller than the wavelength, and a value for a range is a mean over photon energy.", "These are the figures of the magnetic order that is given, and can change much with that order. The plasma energy and colour can be far off if the moments are false. r²SCAN misplaces the f levels of Eu, so the transitions from or to them are unreliable.", "The lowest plasmon is taken as the first energy at which ε₁ rises through zero with an ε₂ under 2, or under 5 if that zero is sharp. The strongest peak of energy loss can lie far higher. Over 8 eV ε₁ often grazes zero, so the plasmon can be many eV wide, and another zero could have counted. Its energy hasn't been tested against measurement.", "The remaining notes are on the crystal's structure and ground state.", "r²SCAN puts Eu's filled 4f levels too high, which narrows the gap of a compound of divalent Eu or closes it, and its volume can be 5% too small.", "r²SCAN can choose the wrong magnetic order in a metal."], "caution": "The crystal's structure or ground state is in some doubt; see the notes after the results.", "structure": {"cell": {"a": 7.241, "b": 5.487, "c": 10.211}, "sites": [["Eu", "4c", 0.0239, 0.25, 0.2067], ["Eu", "4c", 0.1886, 0.25, 0.577], ["In", "4c", 0.2263, 0.25, 0.9004]], "relaxed_in": "r²SCAN", "starting_structure": "a measured one from the Crystallography Open Database"}, "values": {"unscreened_plasma_energy_of_free_electrons_eV": 1.41, "least_unscreened_plasma_energy_over_polarisations_eV": 1.19, "polarisation_of_plasmon_and_onset": "along b", "lowest_plasmon_eV": 10.49, "interband_onset_eV": null, "reflectance_percent": {"450 nm": 43, "550 nm": 48, "633 nm": 50, "650 nm": 51}, "permittivity_at_633_nm": {"ε1": -1.7, "ε2": 14}, "interband_ε2": {"0.5 eV": 42, "0.75 eV": 29, "1 eV": 28, "1.25 eV": 21, "1.5 eV": 19, "2 eV": 14, "3 eV": 8.2, "5 eV": 5.2}, "plasmonic_quality_−ε1/ε2_at_633_nm": 0.12, "colour_CIELAB": {"L*": 75, "a*": 0, "b*": 4, "C*": 4}, "sunlight_absorbed_by_an_opaque_piece_percent": 48, "daylight_through_a_10_nm_film_percent": 35, "width_of_hyperbolic_range_eV": 0.0, "absorption_of_a_small_sphere_in_water_um2_per_um3": {"400 to 700 nm": 25, "700 to 1350 nm": 7.0}, "mean_interband_ε2_from_800_to_2500_nm": 26}, "ground_state": {"method": "r²SCAN", "program": "dft", "energy_above_hull_meV_per_atom": 0, "magnetic_order": "antiferromagnetic"}, "notes_on_the_results": {"notes": ["The free electrons' plasma energy is 1.41 eV (1.5 along a, 1.5 along b and 1.2 along c). The plasmon is given for light polarised along b, where the crystal conducts best. That polarisation's ε₁ first rises through zero at 0.73 eV, but with an ε₂ of 28 that is too damped to count as a plasmon. The lowest zero that is sharp, or has little loss, is the plasmon at 10.49 eV.", "For light polarised along b, the ε₂ of the transitions between bands is already over 1 at 0.3 eV, the lowest energy that is looked at, so no onset is given. A clear window, in which it stays under 1 just above the plasmon, is looked for only where the plasmon lies under 5 eV.", "At 633 nm, depending on the polarisation, it reflects 52% along a, 46% along b and 52% along c, a contrast of 6 points.", "The absorption of a small sphere of it in water has no strong, clear peak between 0.5 and 5 eV, but rises to 87 μm² per μm³ by 5 eV. The sphere's plasmon needs ε₁ near −3.5 and a small ε₂.", "From 0.98 eV to 1.53 eV, ε₁ is negative for one polarisation and positive for another, and that is the widest of several such stretches. But to count as hyperbolic it has to be larger in size than ε₂ in both, and no such range is 0.05 eV wide. Within that stretch it comes nearest at 1.12 eV, where ε is −0.06 + 26i along a, −2.5 + 24i along b and 2.7 + 28i along c.", "The remaining notes are on the crystal's structure and ground state.", "Its volume ends 5% smaller than in the measured structure from which it began, which is beyond the usual error."]}, "run_times": {"this_property": ["r²SCAN single point with independent-particle optics (12 atoms, 240 k-points, 204 empty bands, spin-polarised): 3.7 h on 16 vCPUs (AMD EPYC)."]}}